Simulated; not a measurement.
{"formula": "NaLiSbCl6", "space_group": "P-31c", "property": "magnetic ground state among collinear orders", "method": {"name": "r²SCAN+rVV10", "program": "dft", "known_error": "On insulators without a U in our tests, it told rightly whether a magnet has a net moment or is an antiferromagnet in 124 of 135, missed measured ordered moments by 0.4 μB on average, and gave an order to 9 of 22 that really have none. Its competing phases and elements may have used any of our builds. Put on one zero, their energies agreed within 0.13 meV per atom in nine of ten, but about one magnetic run in fifty ended in another state."}, "notes": ["The moments are spins alone, and a site's is that within a sphere whose radius is about 0.4 of its atom's shortest bond.", "The values with spin–orbit coupling rest on a further run, with no atom moved and the spins started along c. All the others leave it out."], "caution": "Some of these results are doubtful; see the notes after them.", "structure": {"cell": {"a": 6.449, "c": 12.102}, "sites": [["Na", "2b", 0, 0, 0], ["Li", "2c", "1/3", "2/3", 0.25], ["Sb", "2d", "2/3", "1/3", 0.25], ["Cl", "12i", 0.0015, 0.3566, 0.6312]], "relaxed_in": "r²SCAN+rVV10", "starting_structure": "a calculated one from the Alexandria database"}, "values": {"magnetic_order": "ferromagnetic", "kind_of_order_is_decided_in_this_method": false, "net_moment_μB_per_formula_unit": 1.0, "magnetisation_T": 0.053, "site_moments_μB": {"Sb": 0.19, "Cl": 0.11}, "with_spin_orbit": {"sizes_of_spin_moments_μB": {"Sb": 0.19}, "net_spin_moment_μB_per_formula_unit": 1.0}, "without_it_on_the_same_k_points": {"sizes_of_spin_moments_μB": {"Sb": 0.19}, "net_spin_moment_μB_per_formula_unit": 1.0}, "list_of_orders": [{"order": "parallel spins", "energy_meV_per_magnetic_atom": 0}, {"order": "spins opposed in none of the Sb–Sb pairs at 6.45 Å and half at 7.11 Å", "energy_meV_per_magnetic_atom": 0.0}, {"order": "spins opposed in none of the Sb–Sb pairs at 6.45 Å and all at 7.11 Å", "energy_meV_per_magnetic_atom": 0.1}, {"order": "spins opposed in 2/3 of the Sb–Sb pairs at 6.45 Å and 1/3 at 7.11 Å", "energy_meV_per_magnetic_atom": 0.1}]}, "ground_state": {"method": "r²SCAN+rVV10", "program": "dft", "energy_above_hull_meV_per_atom": 48}, "notes_on_the_results": {"notes": ["By their coarse meshes of k-points, the list's energies can be several meV off.", "The magnetic order is undecided, since the lowest states are too close to rank with confidence. One of them has opposed spins and no net moment, and the values are for another.", "This is the lowest state found from seven collinear starts. The list's distances and energies, per Sb or Cl atom, are from rougher runs with fewer k-points, on the structure relaxed from parallel spins. With the full k-points, and relaxed only where that promised a gain, the best other state lies within 0.1 meV per Sb or Cl atom of it. The gap depends on the order: in r²SCAN+rVV10 and on the same k-points, another state, with opposed spins and no net moment, has a gap that is 0.06 eV wider. The list leaves out further states, from +0.1 up.", "In r²SCAN+rVV10, a gap as narrow as this crystal's is often half the real one, or less.", "By the formula's charges, its Sb has a partly filled s shell, so in the real crystal those ions may split into two valences, and have no moments. In our tests the lowest forms of BaBiO₃, SrBiO₃ and BiO₂ had two Bi sites and no moments."]}}